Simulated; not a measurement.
{"formula": "Sc6AgTe2", "space_group": "Pnma", "property": "magnetic moments under pressure", "method": {"name": "r²SCAN, from cells of slightly less and more volume with the shape and atoms relaxed, at 0 K", "program": "dft", "known_error": "In our tests of r²SCAN on three strongly magnetic metals, the net moment's fall with pressure was within 12% of the measured one in two of them, but three times too small in YFe₂, and in 29 crystals whose d ln m/d ln V was 1 or more, another meta-GGA found no magnetic order in half, and typically differed by a factor of two in the rest."}, "notes": ["The values leave out spin–orbit coupling."], "caution": "The crystal's structure or ground state is in some doubt; see the notes after the results.", "values": {"log_moment_slope_with_log_volume": 3.48, "hydrostatic_bulk_modulus_GPa": 71.3}, "structure": {"cell": {"a": 20.354, "b": 3.868, "c": 10.778}, "sites": [["Sc", "4c", 0.0073, 0.25, 0.109], ["Sc", "4c", 0.1073, 0.25, 0.8196], ["Sc", "4c", 0.1625, 0.25, 0.5313], ["Sc", "4c", 0.2688, 0.25, 0.2433], ["Sc", "4c", 0.3628, 0.25, 0.5633], ["Sc", "4c", 0.4723, 0.25, 0.875], ["Ag", "4c", 0.4227, 0.25, 0.1367], ["Te", "4c", 0.1255, 0.25, 0.2695], ["Te", "4c", 0.234, 0.25, 0.9595]], "relaxed_in": "r²SCAN", "starting_structure": "a measured one from the Crystallography Open Database"}, "ground_state": {"method": "r²SCAN", "program": "dft", "energy_above_hull_meV_per_atom": 6, "magnetic_order": "ferromagnetic", "kind_of_order_is_decided_in_this_method": false}, "notes_on_the_results": {"notes": ["With 2% less and more volume (steps of 0.02 in ln V), and the shape and atoms relaxed, in the same magnetic order, the pressure changes by +1.49 and −1.37 GPa, which is a bulk modulus of 71.3 GPa. Each 1% of volume changes a by 0.29%, b by 0.38% and c by 0.32%.", "The integral of the spin density's size, which is 0.11 μB per atom, changes by −7.16% when squeezed and by +6.77% when stretched, so d ln m/d ln V is 3.48. The net moment changes by −0.049 and +0.045 μB per formula unit.", "The remaining notes are on the crystal's structure and ground state.", "The magnetic order is undecided, since the lowest states are too close to rank with confidence. DFT often gives a metal weak moments that the real one lacks, so this one's may not be real."]}, "run_times": {"this_property": ["r²SCAN relaxation in a fixed cell, 6 runs (36 atoms, 112 k-points, spin-polarised): from 4.9 min (3 steps) to 12 min (4 steps) on 16 vCPUs (AMD EPYC), summing to 44 min."]}}